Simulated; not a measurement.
{"film": "amorphous In–Zn oxide (In:Zn = 1:5)", "defect": "an oxygen vacancy", "method": "Plane-wave PAW DFT in VASP 6.6.1, with the potentials In_d, Ga_d_GW, Zn, O and H, at 450 eV, in a periodic amorphous cell of about 72 metal atoms, made self-consistent at the one k-point (¼, ¼, ¼). Each run begins with a rough one in PBEsol, which in a charged cell gives a BRMIX warning, as it starts from neutral atoms. Every run is a single point at a structure that r²SCAN relaxed in our DFT code, in a cell that a learned potential had quenched. A defect's structure is a minimum from a search about one site. It needn't be the lowest there, nor its charge the stable one. The cell has one defect for about 100 O, and a uniform background cancels any charge. Its O are matched to the perfect film's by the least movement, which also names any vacant site, and a distance from the defect is from the nearest of that site and its H. The O K edge is the absorption of X-rays by one O's 1s electron, in the dipole approximation, as the mean of three polarisations. The cell is made self-consistent, without spin, with a whole 1s electron or half of one taken from that O and from the cell, in the meta-GGA r²SCAN or LAK. With that density held, the empty levels are found at four special k-points. A line's energy is its level, plus the cost in total energy of the whole hole in the same functional, plus one constant for each method, which puts crystalline ZnO's highest peak at 537.6 eV, the median of seven published spectra, which span 1.1 eV. Lines are Gaussians, 1 eV wide at half height, and there are no vibrations or excitations of a second electron. Everything is for 528 to 548 eV. The edge is where the cross-section first reaches 0.25 Mb, the mean energy is weighted by it, and a peak is a maximum that stands out by 3% of the highest. An initial-state shift is the depth of r²SCAN's 1s level with no hole, less the mean in the perfect cell. For that, the levels of the half of the atoms that lie furthest from the defect are aligned with the perfect cell's. The O is the hydroxyl's, or at a vacancy the one within 4 Å whose level the vacancy changes most, up or down. It's compared with the O at the same site of the perfect film. A film's spectrum would be the mean over all its O. The initial-state shifts aren't corrected for the charged defect's periodic images or background. In, Ga and Zn count as bonded to O within 2.65, 2.35 and 2.5 Å, and to H within 2.45, 2.2 and 2.25, and H to O within 1.3.", "film's_making": "The film is modelled by 6 cubic, periodic and stoichiometric cells of 150 atoms, with no surface and no hydrogen of their own. A learned potential cooled each from a melt, at 30 K/ps from 1,900 to 700 K, at no pressure. Most compositions were cooled more slowly, but those like this one then tend to crystallise. 2 more of this film's cells were dropped for beginning to crystallise. r²SCAN relaxed the cells to zero pressure, though a cube keeps a shear stress of about 1 GPa, and aged them: it put a vacancy (neutral, and +2) or a proton at each O, or a hydride beside each metal atom, relaxed, undid that and relaxed again, and kept any form that was over 0.04 eV lower with no O–O or metal–metal bond. A wider search can still find lower ones. A sputtered or ALD film isn't made so, and its structure may differ.", "known_errors": "At three sites in r²SCAN with a whole hole, a 3×3×3 mesh in place of the four k-points changed the cross-section by 1% on average, and moved the edge and peaks by at most 0.1 eV, though a faint peak can come or go. No larger cell was tried, and no second code has repeated a spectrum.", "lab_check": "Six measured peaks of crystalline β-Ga₂O₃, In₂O₃ and Mg(OH)₂ were compared with our nearest ones. On the scale that we had fixed beforehand, from the highest peaks of ZnO and MgO, r²SCAN's with a whole hole were 1.0 eV off on average, or 30% of the peaks' spacing, which misses our bar of 15%. That matched different peaks of MgO, so after seeing the spectra we set the scale here on ZnO alone. On it the miss is 0.5 eV (15%) with a whole hole in either functional, which is no fresh test. Half a hole does as well on the oxides, but gives no separate first peak in the hydroxide. The heights weren't checked, and we found no measured spectrum of a film like these or of a defect.", "series": "O K edges: oxygen vacancies in amorphous In–Zn oxide (In:Zn = 1:5)", "cell": {"name": "cell 6, site 72", "atoms_with_no_defect": "In12 Zn60 O78", "side_Å": 12.22, "film's_density_g/cm³": 5.92}, "charge": "+2", "metals_about_the_vacant_site_in_the_perfect_film": "In2Zn2", "atoms_within_4_Å_of_the_defect_or_described_below,_by_their_numbers_in_this_cell,_xyz_in_Å": "the vacant site: 0.00 0.00 0.00; O 137: 1.60 0.73 0.09; In 2: 1.71 -1.30 0.45; Zn 21: -2.06 0.58 0.58; O 144: -1.89 0.62 -1.37; In 8: -0.85 -1.08 -1.99; Zn 30: 0.68 2.31 0.64; O 139: 0.64 -2.30 -1.09; O 91: -1.31 2.34 1.04; O 94: -1.61 -0.01 2.47; O 127: -2.01 -2.20 -0.55; O 109: 0.32 2.79 -1.31; O 85: 1.05 -0.34 -2.92; Zn 15: -0.46 -1.50 2.78; O 108: 1.49 -1.13 2.61; In 5: 1.51 1.61 -2.46; Zn 31: -1.61 2.90 -1.07; Zn 62: -0.34 -3.48 0.15; Zn 52: -0.86 1.70 3.12; Zn 70: 3.62 0.77 -0.20; O 78: 3.47 -1.15 -0.71; O 113: -0.60 -3.29 2.02", "about_this_form": ["This form is a minimum in r²SCAN, but not in HSE06. Relaxing it in HSE06 in our DFT code led to another structure, with a move of 0.6 Å. All values here, HSE06's included, are at r²SCAN's structure.", "The perfect film here is a lower form of the cell, to which the search for this defect led."], "O": "atom 113", "is": "the most changed O within 4 Å", "neighbours_(and_how_many_O_each_metal_has)": "Zn at 1.89 Å (4 O), Zn at 1.95 Å (4 O), Zn at 1.98 Å (4 O), Zn at 2.05 Å (4 O)", "from_the_defect_Å": 3.9, "in_the_perfect_film": "Zn at 1.86 Å (4 O), Zn at 1.90 Å (4 O), Zn at 1.91 Å (5 O)", "moved_from_there_Å": 0.69, "initial-state_shift_in_r²SCAN_eV": -0.01, "of_which_the_change_from_the_perfect_film_eV": 0.81, "absorption_in_the_perfect_film": {"cross-section_in_Mb_at_every_0.5_eV_from_528_eV": {"r²SCAN, whole hole": "0.00 0.00 0.00 0.00 0.02 0.06 0.13 0.24 0.33 0.43 0.58 0.73 0.88 0.89 0.81 0.71 0.69 0.76 0.72 0.70 0.71 0.67 0.63 0.62 0.58 0.52 0.49 0.49 0.47 0.41 0.39 0.41 0.41 0.38 0.36 0.36 0.37 0.41 0.43 0.41 0.39", "r²SCAN, half a hole": "0.00 0.00 0.01 0.03 0.06 0.12 0.20 0.26 0.32 0.43 0.55 0.77 0.93 0.90 0.78 0.72 0.81 0.83 0.79 0.82 0.83 0.81 0.80 0.80 0.77 0.69 0.65 0.63 0.54 0.49 0.48 0.49 0.48 0.45 0.44 0.41 0.45 0.48 0.47 0.46 0.44", "LAK, whole hole": "0.00 0.00 0.00 0.00 0.02 0.06 0.14 0.25 0.33 0.46 0.62 0.76 0.88 0.86 0.78 0.68 0.66 0.72 0.67 0.66 0.68 0.65 0.62 0.60 0.55 0.51 0.47 0.47 0.46 0.40 0.38 0.40 0.39 0.36 0.34 0.35 0.36 0.40 0.42 0.40 0.39"}, "peaks_in_eV_(and_Mb)": {"r²SCAN, whole hole": "534.2 (0.91), 536.6 (0.76), 546.8 (0.43)", "r²SCAN, half a hole": "534.1 (0.94), 536.3 (0.84), 537.8 (0.83), 546.5 (0.48)", "LAK, whole hole": "534.1 (0.89), 536.5 (0.72), 537.9 (0.68), 546.9 (0.43)"}, "edge_eV": {"r²SCAN, whole hole": 531.55, "r²SCAN, half a hole": 531.4, "LAK, whole hole": 531.51}, "mean_energy_eV": {"r²SCAN, whole hole": 538.76, "r²SCAN, half a hole": 538.91, "LAK, whole hole": 538.69}}, "absorption_with_the_defect": {"cross-section_in_Mb_at_every_0.5_eV_from_528_eV": {"r²SCAN, whole hole": "0.00 0.00 0.00 0.00 0.00 0.02 0.07 0.16 0.26 0.36 0.45 0.54 0.65 0.83 1.07 1.17 1.13 1.01 0.88 0.79 0.77 0.73 0.68 0.56 0.45 0.40 0.37 0.35 0.36 0.38 0.40 0.40 0.41 0.40 0.35 0.35 0.40 0.42 0.43 0.43 0.42", "r²SCAN, half a hole": "0.00 0.00 0.00 0.01 0.02 0.07 0.14 0.22 0.29 0.35 0.41 0.46 0.56 0.81 1.05 1.15 1.18 1.17 1.08 1.04 1.00 0.96 0.89 0.74 0.60 0.51 0.49 0.47 0.46 0.46 0.47 0.50 0.49 0.42 0.40 0.44 0.46 0.47 0.48 0.47 0.47", "LAK, whole hole": "0.00 0.00 0.00 0.00 0.01 0.03 0.08 0.17 0.27 0.36 0.46 0.55 0.66 0.86 1.09 1.15 1.07 0.95 0.83 0.74 0.72 0.70 0.65 0.53 0.42 0.38 0.35 0.35 0.35 0.36 0.38 0.39 0.40 0.38 0.34 0.34 0.39 0.40 0.41 0.42 0.42"}, "peaks_in_eV_(and_Mb)": {"r²SCAN, whole hole": "535.5 (1.17), 544.0 (0.41)", "r²SCAN, half a hole": "536.2 (1.19), 543.7 (0.50)", "LAK, whole hole": "535.4 (1.15), 544.0 (0.40)"}, "edge_eV": {"r²SCAN, whole hole": 531.94, "r²SCAN, half a hole": 531.69, "LAK, whole hole": 531.89}, "mean_energy_eV": {"r²SCAN, whole hole": 538.75, "r²SCAN, half a hole": 538.94, "LAK, whole hole": 538.68}}, "change_from_the_perfect_film_eV": {"edge": {"r²SCAN, whole hole": 0.39, "r²SCAN, half a hole": 0.3, "LAK, whole hole": 0.38}, "mean energy": {"r²SCAN, whole hole": -0.01, "r²SCAN, half a hole": 0.02, "LAK, whole hole": -0.01}}, "run_times": ["r²SCAN ground state, with core levels and field gradients, in VASP, 2 runs (149 to 150 atoms): 312 to 334 s each on 16 vCPUs (AMD EPYC, Intel Xeon).", "r²SCAN single point with a core hole, and its absorption at that density, in VASP, 2 runs (149 to 150 atoms): 799 to 857 s each on 16 vCPUs (AMD EPYC).", "r²SCAN single point with half a core hole, and its absorption at that density, in VASP, 2 runs (149 to 150 atoms): 969 to 1,208 s each on 16 vCPUs (AMD EPYC, Intel Xeon).", "LAK single point with a core hole, and its absorption at that density, in VASP, 2 runs (149 to 150 atoms): 956 to 1,047 s each on 16 vCPUs (AMD EPYC).", "LAK ground state, with core levels and field gradients, in VASP, 2 runs (149 to 150 atoms): 532 to 725 s each on 16 vCPUs (AMD EPYC)."]}